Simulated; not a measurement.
{"formula": "Zn2TeSe", "space_group": "I-42d", "property": "surface energy and band edges", "of": {"face": "(1 1 0)", "termination": "Zn, with TeSe at 0.10 Å beneath it as cut"}, "method": {"name": "r²SCAN+rVV10 on a slab, with HSE06 for the band edges that are marked so", "program": "dft", "known_error": "In our tests on ten faces, ionisation energies were on average 0.4 eV off in HSE06 and 0.8 in r²SCAN, and up to 1.1 and 1.7 too low (MgO), and seven faces' affinities 0.3 and 0.4 eV off on average, and up to 0.9 and 1.2; the surface energy is untested."}, "notes": ["The cut breaks 4.1 Zn–Se (2.46 Å) and 4.1 Zn–Te (2.62 Å) bonds per nm², for the two new faces together.", "The slab is bare and stoichiometric. A learned potential (PET-OMat) chose its cut and starting positions, from which r²SCAN+rVV10 relaxed it, with its middle held. A reconstruction may have been missed.", "The remaining notes are on the crystal's structure and ground state.", "The gap in r²SCAN+rVV10 is typically 20 to 30% too narrow, by our tests.", "With spin–orbit coupling a gap in r²SCAN+rVV10 is usually too narrow, so it needn't be nearer the real one than the gap without."], "caution": "The crystal's structure or ground state is in some doubt; see the notes after the results.", "values": {"surface_energy_J_per_m2": 0.48, "ionisation_energy_eV": 5.61, "electron_affinity_eV": 3.84, "ionisation_energy_hse06_eV": 5.9, "electron_affinity_hse06_eV": 3.61, "gap_at_face_eV": 1.77, "tensile_surface_stress_averaged_over_directions_N_per_m": 0.4, "outer_atoms_move_out_from_slab_middle_A": {"Zn": -0.56}}, "structure": {"cell": {"a": 5.861, "c": 11.712}, "sites": [["Zn", "8d", 0.274, 0.25, 0.125], ["Te", "4a", 0, 0, 0], ["Se", "4b", 0, 0, 0.5]], "relaxed_in": "r²SCAN+rVV10", "starting_structure": "a calculated one from the Alexandria database", "slab": {"atoms": 40, "thickness_A": 20.7, "surface_cell": {"a": 7.17, "b": 7.17, "gamma": 109.4}}}, "ground_state": {"method": "r²SCAN+rVV10", "program": "dft", "energy_above_hull_meV_per_atom": 14, "magnetic_order": "none"}, "notes_on_the_results": {"notes": ["The values leave out spin–orbit coupling, which takes the crystal's gap from 1.77 to 1.58 eV, and can move both band edges.", "The remaining notes are on the crystal's structure and ground state.", "Learned potentials relaxed some other structures of this formula and put them higher, and DFT didn't calculate them, so one may still be lower."]}, "run_times": {"this_property": ["The learned potential PET-OMat, first guess at the structure, which DFT may not use (8 atoms): 8 s on 4 vCPUs (AMD EPYC).", "The learned potential PET-OMat, screening and relaxations of candidate slabs, 3 runs (at most 128 atoms): from 68 s (1 face) to 3.0 min (13 faces) on 16 vCPUs, summing to 5.4 min.", "r²SCAN+rVV10 relaxation in a fixed cell, 6 runs (cell with vacuum): from 22 s (32 atoms, 9 k-points, 4 steps) to 51 s (64 atoms, 3 k-points, 4 steps) on 16 vCPUs (AMD EPYC), summing to 3.2 min.", "r²SCAN+rVV10 single point, 6 runs: from 9 s (8 atoms, 54 k-points) to 43 s (24 atoms, 9 k-points, cell with vacuum) on 4 vCPUs (AMD EPYC), summing to 2.4 min.", "r²SCAN+rVV10 single point, 6 runs (cell with vacuum): from 18 s (40 atoms, 3 k-points) to 55 s (64 atoms, 8 k-points) on 16 vCPUs (AMD EPYC), summing to 3.0 min.", "r²SCAN+rVV10 single point with band energies, 3 runs (cell with vacuum): from 59 s (32 atoms, 16 k-points, bands at 28 k-points) to 2.5 min (64 atoms, 8 k-points, bands at 18 k-points) on 16 vCPUs (AMD EPYC), summing to 4.7 min.", "r²SCAN+rVV10 single point with band energies, 2 runs (8 atoms, bands at 1 k-point): 7 s (32 k-points) and 8 s (75 k-points) on 4 vCPUs (AMD EPYC).", "HSE06 single point with band energies (8 atoms, 75 k-points, bands at 1 k-point): 33 s on 16 vCPUs (AMD EPYC).", "HSE06 single point, 3 runs (cell with vacuum): from 5.8 min (24 atoms, 4 k-points) to 39 min (40 atoms, 3 k-points) on 16 vCPUs (AMD EPYC), summing to 51 min.", "Together these used 18 vCPU-hours.", "These runs were for 3 cuts of its faces together."]}}